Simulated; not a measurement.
{"formula": "Sn4TeSe2S", "space_group": "P2/m", "property": "Seebeck coefficient against doping and temperature", "of": {"carriers": "electrons"}, "method": {"name": "Boltzmann equation at a constant relaxation time, on HSE06's bands with spin–orbit coupling, as our own script fitted them to its levels and r²SCAN's", "program": "The DFT code and BoltzTraP2 26.3.1", "known_error": "In our tests on five undoped semimetals at 300 K, it had the wrong sign in two, and missed the measured coefficients by 8 to 79 μV/K, while it gave another, Fe₂VAl, a false gap of about 1 eV. In later tests with the DFT code on ScAs and WSi₂, whose bands overlap by over 1 eV, it had the right signs, and missed their small coefficients by up to 7 μV/K. Our only test on a doped crystal whose bands overlap by over 0.1 eV in r²SCAN was Cu₃SbSe₄, which is really a semiconductor, and there it missed measured coefficients by up to 370 μV/K."}, "notes": ["BoltzTraP2 interpolated the bands from 735 k-points that symmetry leaves distinct, and misses further points near the edges by about 2 meV.", "Each mass is that of one parabolic band with as many electrons and the same conductivity or Seebeck coefficient. Those are of the electrons alone, and count the undoped crystal's own among them.", "The values without an axis are for grains of all orientations side by side. In so low a symmetry the axes are the conductivity's principal ones, which are found anew at each doping and temperature.", "While one sign of carrier conducts, the coefficient depends on how the relaxation time changes with energy, and not on its length. The second set of values has scattering in proportion to the density of states, which in doped crystals missed measurements by more, nearly always falling short, and sometimes had the wrong sign. Among undoped semimetals it had the measured sign in CoSi, NbP, NbAs, TaAs and ScAs, but on r²SCAN's bands not in Fe₂VAl.", "Doping only moves the Fermi level in the static crystal's bands, which is crude at 10²¹ per cm³. Phonon drag and polarons are left out, and whether the crystal can be so doped or so heated isn't calculated."], "caution": "Some of these results are doubtful; see the notes after them.", "structure": {"cell": {"a": 7.373, "b": 4.268, "c": 7.39, "beta": 109.56}, "sites": [["Sn", "2m", 0.2615, 0, 0.751], ["Sn", "2n", 0.2651, 0.5, 0.2568], ["Te", "1a", 0, 0, 0], ["Se", "1f", 0, 0.5, 0.5], ["Se", "1g", 0.5, 0, 0.5], ["S", "1e", 0.5, 0.5, 0]], "relaxed_in": "r²SCAN+rVV10", "starting_structure": "a calculated one from the Alexandria database"}, "values": {"net_doping_per_cm3": [1e+18, 1e+19, 1e+20, 1e+21], "seebeck_coefficient_microvolt_per_K": {"300 K": [-45, -50, -40, -26], "600 K": [-33, -42, -67, -53], "900 K": [-1, -10, -65, -79]}, "seebeck_coefficient_with_scattering_by_density_of_states_microvolt_per_K": {"300 K": [37, 34, 3, 2], "600 K": [22, 23, 13, 1], "900 K": [11, 12, 10, -4]}, "seebeck_coefficient_by_axis_microvolt_per_K": {"best conducting": {"300 K": [-47, -51, -38, -27], "600 K": [-29, -38, -71, -54], "900 K": [8, 0, -69, -80]}, "second": {"300 K": [-46, -52, -38, -28], "600 K": [-26, -36, -64, -57], "900 K": [6, -3, -59, -83]}, "third": {"300 K": [-41, -47, -45, -23], "600 K": [-45, -52, -67, -49], "900 K": [-20, -28, -68, -73]}}, "conductivity_over_relaxation_time_1e18_per_ohm_m_s": {"300 K": [12, 13, 22, 86], "600 K": [14, 14, 21, 86], "900 K": [18, 18, 22, 85]}, "conductivity_over_relaxation_time_by_axis_1e18_per_ohm_m_s": {"best conducting": {"300 K": [12, 13, 22, 89], "600 K": [14, 15, 21, 88], "900 K": [19, 19, 22, 87]}, "second": {"300 K": [11, 12, 22, 86], "600 K": [14, 14, 21, 86], "900 K": [19, 19, 22, 86]}, "third": {"300 K": [11, 12, 21, 83], "600 K": [13, 14, 20, 83], "900 K": [17, 18, 22, 83]}}, "undoped_seebeck_coefficient_microvolt_per_K": {"300 K": -44, "600 K": -32, "900 K": 0}, "undoped_seebeck_coefficient_with_scattering_by_density_of_states_microvolt_per_K": {"300 K": 38, "600 K": 21, "900 K": 11}, "undoped_seebeck_coefficient_by_axis_microvolt_per_K": {"best conducting": {"300 K": -46, "600 K": -28, "900 K": 9}, "second": {"300 K": -46, "600 K": -25, "900 K": 7}, "third": {"300 K": -40, "600 K": -44, "900 K": -19}}, "undoped_conductivity_over_relaxation_time_1e18_per_ohm_m_s": {"300 K": 11, "600 K": 14, "900 K": 18}, "undoped_conductivity_over_relaxation_time_by_axis_1e18_per_ohm_m_s": {"best conducting": {"300 K": 12, "600 K": 14, "900 K": 19}, "second": {"300 K": 11, "600 K": 14, "900 K": 19}, "third": {"300 K": 11, "600 K": 13, "900 K": 17}}, "undoped_carriers_of_each_sign_per_cm3": {"300 K": 2.1e+19, "600 K": 3.4e+19, "900 K": 5.7e+19}, "fermi_level_above_the_conduction_band_bottom_eV": {"300 K": [0.04, 0.05, 0.13, 0.49], "600 K": [0.02, 0.03, 0.11, 0.48], "900 K": [0.01, 0.01, 0.09, 0.46]}, "conductivity_mass_in_electron_masses": {"300 K": [0.12, 0.12, 0.16, 0.33], "600 K": [0.15, 0.16, 0.19, 0.33], "900 K": [0.19, 0.2, 0.22, 0.33]}, "seebeck_mass_in_electron_masses": {"300 K": [0.51, 0.51, 0.45, 0.87], "600 K": [0.49, 0.49, 0.48, 0.9], "900 K": [0.51, 0.51, 0.52, 0.92]}, "highest_power_factor_over_relaxation_time_1e10_W_per_m_K2_s": {"300 K": 5.9, "600 K": 24, "900 K": 53}, "doping_at_that_power_factor_per_cm3": {"300 K": 1e+21, "600 K": 1e+21, "900 K": 1e+21}, "seebeck_coefficient_at_that_power_factor_microvolt_per_K": {"300 K": -26, "600 K": -53, "900 K": -79}, "overlap_of_these_bands_eV": 0.23}, "ground_state": {"method": "r²SCAN+rVV10", "program": "dft", "energy_above_hull_meV_per_atom": 74, "magnetic_order": "none"}, "notes_on_the_results": {"notes": ["The bands are r²SCAN's, corrected by a fit to HSE06's own levels at 59 k-points. Near the edges the fit misses a point that is left out of it by about 10 meV, on average.", "The bands have an overlap of 0.23 eV, against an overlap of 0.24 eV in r²SCAN with spin–orbit coupling. A narrow gap or an overlap can change much with the method, and these results with it. HSE06 was made self-consistent on a thin k-mesh, which can widen a narrow gap by about 0.05 eV.", "Within 0.3 eV of their bottom, the conduction bands have minima at a point near k = (0.55, 0.5, −0.42) (2 valleys), at a point near k = (0, 0.07, 0) (2 valleys, 0.01 eV higher) and at a point near k = (0.38, 0.5, −0.37) (2 valleys, 0.06 eV higher). Here k is in the reciprocal axes of the conventional cell. Valleys with a barrier of under 15 meV between them count as one.", "If the real crystal has a gap, even HSE06 may leave it too narrow or closed, since the structure was relaxed without one, which can move the bonds that set it.", "The undoped crystal's own electrons and holes change the coefficient by 10 μV/K or more up to 10²⁰ per cm³ at 300 K, up to 10²⁰ at 600 K and up to 10²⁰ at 900 K, and the second set's often at heavier doping and lower temperature too. Those values hang on the overlap, and on giving electrons and holes the same relaxation time.", "The undoped values hang on the overlap, and the coefficient above all on the assumption that electrons and holes have the same relaxation time. At 300 and 600 K the two sets disagree even in its sign, so the bands alone don't settle it.", "The highest power factor is sought among the dopings of 10¹⁷ to 10²¹ per cm³ that give the coefficient the carriers' own sign, and leave the Fermi level within 0.5 eV of the overlap. At 300, 600 and 900 K it is still rising at one of those limits. At 300, 600 and 900 K its coefficient is under 100 μV/K in size, so the carriers' own conduction of heat would leave a poor thermoelectric."]}, "run_times": {"this_property": ["r²SCAN single point (8 atoms, 48 k-points): 10 s on 4 vCPUs (Intel Xeon).", "r²SCAN single point (8 atoms, 384 k-points): 11 s on 16 vCPUs (Intel Xeon).", "r²SCAN single point with band energies (8 atoms, 224 k-points, bands at 299 k-points): 17 s on 16 vCPUs (Intel Xeon).", "r²SCAN single point with band energies, 2 runs (8 atoms, 224 k-points): 31 s (bands at 15 k-points) and 41 s (bands at 40 k-points) on 4 vCPUs (Intel Xeon).", "r²SCAN+SOC single point with band energies, 11 runs (8 atoms, 240 k-points): from 26 s (bands at 10 k-points) to 65 s (bands at 130 k-points) on 16 vCPUs (Intel Xeon), summing to 8.0 min.", "Gaussian-process model of a hybrid's correction to the bands, 4 runs: 2 to 3 s each on 4 vCPUs (AMD EPYC), summing to 9 s.", "HSE06+SOC single point with band energies, 3 runs (8 atoms, 16 k-points, light settings): from 2.4 min (bands at 15 k-points) to 3.0 min (bands at 19 k-points) on 16 vCPUs (Intel Xeon), summing to 8.1 min.", "BoltzTraP2, band interpolation and Boltzmann transport (8 atoms, 8 bands, 735 irreducible k-points): 27 s on 4 vCPUs (AMD EPYC).", "BoltzTraP2, band interpolation and search for valleys (8 atoms, 8 bands, 735 irreducible k-points): 22 s on 4 vCPUs (AMD EPYC).", "Together these used 4.6 vCPU-hours."]}}